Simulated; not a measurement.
{"formula": "Zr5CoZn4", "space_group": "P4/mmm", "property": "plasma frequency and Fermi velocity", "method": {"name": "r²SCAN", "program": "The DFT code and BoltzTraP2 26.3.1", "known_error": "In our tests on 28 metals, its plasma frequencies missed the measured ones by 13% in the median and were mostly too high, most of all in the magnets Fe and FeSn, at 1.7 and 2.6 times the measured."}, "notes": ["BoltzTraP2 interpolated the bands from 759 irreducible k-points. The sums over the Fermi surface are at 300 K, without spin–orbit coupling. The plasma frequency is Drude's, unscreened. All electrons are taken to have one mean free path λ, which isn't calculated. Correlations that make electrons heavier are left out.", "These are the figures of the magnetic order that is given, and can change much with that order.", "The remaining notes are on the crystal's structure and ground state.", "r²SCAN puts the magnetic metals Cr, Fe and Co too low in energy beside many of their compounds, so one that has been made can seem unstable, most of all where that element is among its competing phases.", "r²SCAN can give a metal moments that are too large, or that the real one lacks, and can choose the wrong order."], "caution": "The crystal's structure or ground state is in some doubt; see the notes after the results.", "structure": {"cell": {"a": 3.289, "c": 16.639}, "sites": [["Zr", "1a", 0, 0, 0], ["Zr", "2g", 0, 0, 0.2027], ["Zr", "2g", 0, 0, 0.4056], ["Co", "1d", 0.5, 0.5, 0.5], ["Zn", "2h", 0.5, 0.5, 0.1012], ["Zn", "2h", 0.5, 0.5, 0.3044]], "relaxed_in": "r²SCAN", "starting_structure": "a calculated one from the Alexandria database"}, "values": {"plasma_frequency_eV": 2.35, "rms_fermi_velocity_1e5_m_per_s": 2.9, "resistivity_times_mean_free_path_1e-16_ohm_m2": 27.6, "lowest_plasma_frequency_eV": 1.77, "highest_plasma_frequency_eV": 2.6, "resistivity_times_mean_free_path_along_best_axis_1e-16_ohm_m2": 22.9, "resistivity_times_mean_free_path_along_worst_axis_1e-16_ohm_m2": 46.8, "spin_polarisation_of_current_percent": 12}, "ground_state": {"method": "r²SCAN", "program": "dft", "energy_above_hull_meV_per_atom": 10, "magnetic_order": "ferromagnetic", "kind_of_order_is_decided_in_this_method": false}, "notes_on_the_results": {"notes": ["The plasma frequency is 2.60 eV in the ab plane and 1.77 along c, with a root mean square of 2.35.", "The resistivity times λ is 22.9 × 10⁻¹⁶ Ω m² in the ab plane and 46.8 along c, with a harmonic mean of 27.6.", "The mean plasma frequency is 1.76 eV for the majority spin and 1.56 eV for the minority spin, which add in squares. In these sums the two spins have 0.27 and 0.18 states per eV and atom, with root-mean-square velocities of 2.80 and 3.04 × 10⁵ m/s. With one relaxation time, the current's spin polarisation is 12%, in favour of the majority spin.", "The remaining notes are on the crystal's structure and ground state.", "The magnetic order is undecided, since the lowest states are too close to rank with confidence."]}, "run_times": {"this_property": ["r²SCAN single point with band energies, 7 runs (10 atoms, 484 k-points, spin-polarised): from 21 s (bands at 56 k-points) to 37 s (bands at 759 k-points) on 16 vCPUs (AMD EPYC), summing to 3.3 min.", "BoltzTraP2, band interpolation and Boltzmann transport, 4 runs (10 atoms): from 5 s (17 bands, 56 irreducible k-points) to 7 s (17 bands, 759 irreducible k-points) on 4 vCPUs (AMD EPYC), summing to 22 s.", "Together these used 55 vCPU-minutes."]}}